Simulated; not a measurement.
{"formula": "NiPt4Au", "space_group": "P4/mmm", "property": "Bader charges", "method": {"name": "r²SCAN, with Bader's analysis of the density", "program": "our DFT code", "known_error": "In our tests on over 100 crystals, our DFT code's and VASP's mean charges of an element differed by 0.01 e in the median, and by about 0.3 e at most, in perchlorates, where our DFT code's match a calculation with all the electrons."}, "notes": ["Sites are numbered by element in the order of the structure's list, and are given only where an element's atoms differ by 0.05 e or more.", "A Bader charge is not an oxidation state: in a salt it's usually smaller, and in an alloy it also counts how the atoms share the space.", "Our own script averages the atoms' charges, and gives any maximum of the density on a bond between two like atoms of a non-metal or metalloid to those atoms.", "Electrons between the atoms, as in an electride, count as an atom's unless the density has a maximum there.", "The values leave out spin–orbit coupling.", "The remaining notes are on the crystal's structure and ground state.", "r²SCAN can give a metal moments that are too large, or that the real one lacks, and can choose the wrong order."], "values": {"mean_charges_e": {"Ni": 0.5, "Pt": -0.14, "Au": 0.04}, "charges_of_unlike_sites_e": {"Pt1": -0.06, "Pt2": -0.22}, "mean_basin_volumes_Å3": {"Ni": 9.6, "Pt": 16.0, "Au": 16.0}}, "structure": {"cell": {"a": 2.767, "c": 11.696}, "sites": [["Ni", "1a", 0, 0, 0], ["Pt", "2g", 0, 0, 0.3186], ["Pt", "2h", 0.5, 0.5, 0.146], ["Au", "1d", 0.5, 0.5, 0.5]], "relaxed_in": "r²SCAN", "starting_structure": "a calculated one from the Alexandria database"}, "ground_state": {"method": "r²SCAN", "program": "our DFT code", "energy_above_hull_meV_per_atom": 31, "magnetic_order": "ferromagnetic"}, "run_times": {"this_property": ["Our DFT code, r²SCAN single point with Bader charges (6 atoms, 1,296 k-points, spin-polarised): 71 s on 4 vCPUs (AMD EPYC)."]}}